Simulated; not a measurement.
{"formula": "C24H20Cl2CuN4O4", "space_group": "P-1", "property": "electric field gradients and quadrupole couplings", "method": {"name": "r²SCAN+rVV10", "program": "dft", "known_error": "In our tests on 74 crystals, none a known magnet or with a U, 83 quadrupole couplings lay typically 10% from the measured ones, but small ones can be far off, and in four salts with nearly degenerate d orbitals Fe's Mössbauer splittings were mostly 1.6 to 3 times too large."}, "notes": ["The gradients are for atoms at rest. Vzz is the tensor's principal value of largest size. A coupling is the size of eQVzz/h, for the isotope's tabulated quadrupole moment Q (Stone, IAEA, INDC(NDS)-0833, 2021). A site's number counts its element's sites in the structure's order.", "The gradients are those of the magnetic state, whose order, uneven filling of the orbitals or slight distortion can give a site a gradient or an asymmetry that the structure's symmetry forbids. Where it makes a site's atoms differ, the largest is given. An NQR line leaves out the hyperfine field of that order, which would split it.", "Our tests had no ²H, and no ¹⁴N in a molecule. Where water or a CH₃, NH₃ or NH₄ group turns, a measured coupling is an average, and can be far smaller.", "The remaining notes are on the crystal's structure and ground state.", "r²SCAN binds monovalent Cu in oxides too weakly against divalent Cu and the metal, by about 0.1 eV for each Cu atom in our test against measurement. So it makes Cu₂O unstable against CuO and Cu, though the real one is stable.", "Without a U, the gap in r²SCAN+rVV10 of a compound with moments on an open d shell can be several times too narrow.", "r²SCAN+rVV10 can choose the wrong magnetic order, or give one to a crystal that really has none."], "caution": "Some of these results are doubtful; see the notes after them.", "structure": {"cell": {"a": 8.508, "b": 8.664, "c": 8.735, "alpha": 67.6, "beta": 86.53, "gamma": 62.72}, "sites": [["N", "2i", 0.1934, 0.8817, 0.8795], ["N", "2i", 0.3166, 0.9571, 0.1349], ["H", "2i", 0.0322, 0.2957, 0.4834], ["H", "2i", 0.0048, 0.9325, 0.7072], ["H", "2i", 0.1241, 0.4802, 0.8724], ["H", "2i", 0.1176, 0.4121, 0.369], ["H", "2i", 0.1891, 0.338, 0.675], ["H", "2i", 0.2202, 0.4997, 0.1255], ["H", "2i", 0.2237, 0.7631, 0.5502], ["H", "2i", 0.2709, 0.0813, 0.3022], ["H", "2i", 0.4074, 0.1175, 0.5572], ["H", "2i", 0.4506, 0.4088, 0.3349], ["Cu", "1a", 0, 0, 0], ["C", "2i", 0.1467, 0.8675, 0.7449], ["C", "2i", 0.2621, 0.3996, 0.9307], ["C", "2i", 0.2699, 0.7714, 0.6586], ["C", "2i", 0.3146, 0.4106, 0.0677], ["C", "2i", 0.3298, 0.2591, 0.7239], ["C", "2i", 0.3726, 0.9731, 0.266], ["C", "2i", 0.3691, 0.8029, 0.9366], ["C", "2i", 0.3881, 0.279, 0.8587], ["C", "2i", 0.4289, 0.8267, 0.0723], ["C", "2i", 0.4479, 0.6781, 0.7208], ["C", "2i", 0.4506, 0.1352, 0.6606], ["C", "2i", 0.5019, 0.69, 0.8629], ["O", "2i", 0.1049, 0.2992, 0.3922], ["O", "2i", 0.1514, 0.082, 0.0625], ["Cl", "2i", 0.1369, 0.6779, 0.3179]], "relaxed_in": "r²SCAN+rVV10", "starting_structure": "a measured one from the Crystallography Open Database"}, "values": {"sites": {"N1": {"Vzz_1e21_V_per_m2": -5.9, "asymmetry": 0.1, "isotope": "14N", "quadrupole_coupling_size_MHz": 2.92, "highest_NQR_line_MHz": 2.26}, "N2": {"Vzz_1e21_V_per_m2": 4.87, "asymmetry": 0.55, "isotope": "14N", "quadrupole_coupling_size_MHz": 2.41, "highest_NQR_line_MHz": 2.14}, "H1": {"Vzz_1e21_V_per_m2": 3.66, "asymmetry": 0.13, "isotope": "2H", "quadrupole_coupling_size_MHz": 0.253, "highest_NQR_line_MHz": 0.198}, "H2": {"Vzz_1e21_V_per_m2": 2.85, "asymmetry": 0.08, "isotope": "2H", "quadrupole_coupling_size_MHz": 0.197, "highest_NQR_line_MHz": 0.152}, "H3": {"Vzz_1e21_V_per_m2": 2.77, "asymmetry": 0.07, "isotope": "2H", "quadrupole_coupling_size_MHz": 0.191, "highest_NQR_line_MHz": 0.147}, "H4": {"Vzz_1e21_V_per_m2": 3.73, "asymmetry": 0.13, "isotope": "2H", "quadrupole_coupling_size_MHz": 0.258, "highest_NQR_line_MHz": 0.202}, "H5": {"Vzz_1e21_V_per_m2": 2.81, "asymmetry": 0.07, "isotope": "2H", "quadrupole_coupling_size_MHz": 0.194, "highest_NQR_line_MHz": 0.149}, "H6": {"Vzz_1e21_V_per_m2": 2.72, "asymmetry": 0.06, "isotope": "2H", "quadrupole_coupling_size_MHz": 0.188, "highest_NQR_line_MHz": 0.144}, "H7": {"Vzz_1e21_V_per_m2": 2.7, "asymmetry": 0.06, "isotope": "2H", "quadrupole_coupling_size_MHz": 0.186, "highest_NQR_line_MHz": 0.142}, "H8": {"Vzz_1e21_V_per_m2": 2.55, "asymmetry": 0.08, "isotope": "2H", "quadrupole_coupling_size_MHz": 0.176, "highest_NQR_line_MHz": 0.136}, "H9": {"Vzz_1e21_V_per_m2": 2.84, "asymmetry": 0.04, "isotope": "2H", "quadrupole_coupling_size_MHz": 0.196, "highest_NQR_line_MHz": 0.149}, "H10": {"Vzz_1e21_V_per_m2": 2.65, "asymmetry": 0.04, "isotope": "2H", "quadrupole_coupling_size_MHz": 0.183, "highest_NQR_line_MHz": 0.139}, "Cu": {"Vzz_1e21_V_per_m2": -8.87, "asymmetry": 0.48, "Vzz_axis": "at 85° to its shortest bond (to O)", "isotope": "63Cu", "quadrupole_coupling_size_MHz": 47.2, "highest_NQR_line_MHz": 24.5}, "C1": {"Vzz_1e21_V_per_m2": 3.41, "asymmetry": 0.83}, "C2": {"Vzz_1e21_V_per_m2": 3.14, "asymmetry": 0.46}, "C3": {"Vzz_1e21_V_per_m2": 3.29, "asymmetry": 0.16}, "C4": {"Vzz_1e21_V_per_m2": 3.2, "asymmetry": 0.42}, "C5": {"Vzz_1e21_V_per_m2": 3.73, "asymmetry": 0.18}, "C6": {"Vzz_1e21_V_per_m2": -3.35, "asymmetry": 0.32}, "C7": {"Vzz_1e21_V_per_m2": -1.8, "asymmetry": 0.79}, "C8": {"Vzz_1e21_V_per_m2": 2.82, "asymmetry": 0.44}, "C9": {"Vzz_1e21_V_per_m2": -2.29, "asymmetry": 0.44}, "C10": {"Vzz_1e21_V_per_m2": 4.07, "asymmetry": 0.19}, "C11": {"Vzz_1e21_V_per_m2": 3.11, "asymmetry": 0.24}, "C12": {"Vzz_1e21_V_per_m2": 2.85, "asymmetry": 0.31}, "O1": {"Vzz_1e21_V_per_m2": -14.4, "asymmetry": 0.79, "isotope": "17O", "quadrupole_coupling_size_MHz": 8.88, "highest_NQR_line_MHz": 2.43}, "O2": {"Vzz_1e21_V_per_m2": 25.6, "asymmetry": 0.45, "isotope": "17O", "quadrupole_coupling_size_MHz": 15.9, "highest_NQR_line_MHz": 4.59}, "Cl": {"Vzz_1e21_V_per_m2": 2.35, "asymmetry": 1.0, "isotope": "35Cl", "quadrupole_coupling_size_MHz": 4.64, "highest_NQR_line_MHz": 2.68}}}, "ground_state": {"method": "r²SCAN+rVV10", "program": "dft", "energy_above_hull_meV_per_atom": 267, "magnetic_order": "ferromagnetic", "kind_of_order_is_decided_in_this_method": false}, "notes_on_the_results": {"notes": ["By Löwdin's projections, Cu's d orbitals hold 9.31 electrons, and dxy + dx²−y² − (dxz + dyz)/2 − dz² is −0.55, with z along the axis of Vzz. These counts move charge from anions to cations, so they compare only between sites with like neighbours, and to about 0.03 electron. A positive imbalance makes Vzz more positive, but uneven p orbitals, which aren't counted, often outweigh it.", "Where the asymmetry is near 1, Vzz's sign and axis say little.", "The remaining notes are on the crystal's structure and ground state.", "The magnetic order is undecided, since the lowest states are too close to rank with confidence. The spins lie 8.5 Å or more apart and hardly couple, so they would be paramagnetic at all but the lowest temperatures."]}, "run_times": {"this_property": ["r²SCAN+rVV10 single point with electric field gradients (55 atoms, 80 k-points, spin-polarised): 1.9 min on 16 vCPUs (Intel Xeon).", "r²SCAN+rVV10 single point (55 atoms, 80 k-points, spin-polarised): 89 s on 16 vCPUs (Intel Xeon).", "Together these used 54 vCPU-minutes."]}}